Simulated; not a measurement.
{"layers_of": "Al(CH3)", "formula": "AlCH3", "series": "Only the coverage changes.", "face": "Ni₂Al₃(10-11)", "about": "Part of a network of reactions for the thermal atomic layer deposition of Ni2Al3 on itself. The slab was cut from the crystal at rev-vdW-DF2's lattice (a = 4.023, c = 4.895 Å), and is 8.5 Å thick, with its lowest 56% of atoms held and Al outermost. In rev-vdW-DF2 it had the lowest surface energy of 27 endings of 9 low-index faces that aren't polar, each in its smallest cell, at chemical potentials midway between those of the film's equilibria with its two neighbouring solids. In rev-vdW-DF2's tests of this slab with Cl, CO and an adatom, a finer k-mesh than the energies' moved an energy of adsorption by up to 0.01 eV (0.9%), a wider cell (where the site was the same) by 0.01 eV (0.9%), and more held layers by 0.04 eV (2.9%), where the percentages are of those energies' mean size.", "method": "Plane-wave PAW DFT in our DFT code. rev-vdW-DF2 made the structures and vibrations, from starts that learned potentials proposed, and r²SCAN+rVV10, optB88-vdW and RPBE are single points on those structures. optB88-vdW is close kin to rev-vdW-DF2, so their agreement shows little. RPBE has no dispersion, so it binds large fragments too weakly, to the slab and to each other. A star marks what is adsorbed. Energies are electronic, with no zero-point energy unless they say so. PET-MAD ran with D3 dispersion. The slab is Al60Ni30, with its lowest 50 atoms held, in a cell of 1.21 nm² by 27.5 Å, with a dipole correction. Its k-mesh is 2×2 shifted for structures and 3×3 for energies, which are extrapolated from a Gaussian smearing of 0.2 eV. Each energy had a search for lower electronic states. rev-vdW-DF2's also tested for a magnet, and the other methods have spin only where it found one. Each layer is the lowest that was found with every copy whole and touching the slab, and with no atom of the slab over about 1.8 Å from its site. It has to repeat with the cell, so an order that doesn't fit is missed. Copies may not come within bonding distance, of about 1.25 single bonds, except by metal, Si or B atoms, or as bare P. Nothing here tests a layer against breaking up, or against a compound of the film.", "known_errors": ["Against 9 binding energies of H, O and small molecules on Ru, Rh and Ir, derived from measurements, the mean absolute error was 0.33 eV (29% of the mean size) in rev-vdW-DF2, 0.49 (43%) in r²SCAN+rVV10, 0.33 (29%) in optB88-vdW and 0.29 (25%) in RPBE. In rev-vdW-DF2, all of them were too strong. RPBE's error is mostly that of NH₃ and two alkanes, which it binds too weakly or not at all. In rev-vdW-DF2, 7 differences between them of over 0.2 eV (0.61 on average) were 25% off, and 100% had the right sign. So rev-vdW-DF2 missed our pass mark (0.2 eV and 25%, with differences under 50% off and 85% right in sign). Trends between faces are barely tested. No measured case had a halogen, a precursor or a large ligand, or was on Mo or a compound.", "Against the 7 densest layers seen in vacuum on Ru and Rh, the mean absolute error was 0.10 of a layer (17% of the mean size) in rev-vdW-DF2, 0.14 (23%) in r²SCAN+rVV10, 0.10 (17%) in optB88-vdW and 0.08 (14%) in RPBE. Ours end where one more molecule binds by under 30 kT, partly at assumed temperatures, and Cl's and Br's were 56% and 31% too dense in rev-vdW-DF2, though slow sticking may limit the measured ones. Against 2 measured falls of binding with coverage on Ru, the mean absolute error was 0.18 eV (41% of the mean size) in rev-vdW-DF2, 0.15 (34%) in r²SCAN+rVV10, 0.18 (40%) in optB88-vdW and 0.07 (16%) in RPBE. So rev-vdW-DF2 met our pass mark (20% in the layers, and 0.2 eV and 50% in the falls). No measured case was of a large ligand, or on Mo or a compound.", "For 42 random fragments and faces, a search twice as long from another seed differed by 0.010 eV a copy on average over 216 counts (4% of their mean change with coverage), and 0.24 at worst, where no atom of the slab had moved by over 0.8 Å. Where one had, it was 0.037 eV a copy on average over 69 counts (11% of their mean change with coverage), and 0.23 at worst.", "In 54 random cases with no spin in the narrower cells, VASP's r²SCAN+rVV10 gave the changes in a copy's mean energy with coverage within 0.011 eV of this program's on average (2.4% of their mean size), and 0.05 eV at worst."], "search": "At each count the learned potential PET-MAD began 80 to 96 relaxations, of ordered and random arrangements and of changes to the lowest. Another learned potential also ranked the lowest, with short anneals. DFT relaxed up to 4 of each count, and a lower one may exist.", "reaction": "Al(solid) + CH4(g) → Al(CH3)* + 0.5 H2(g)", "how_to_read": "A further copy's energy is the mean for those added since the row before. Structures have z from the clean slab's highest atom, and leave out H. Distances between copies leave out H. Only the last listed copy vibrates, with everything else still, and it needn't be a typical one.", "clean_face_in_rev-vdW-DF2": {"sides_Å": [[11.72, 0.0], [-5.55, 10.32]], "repeats_of_its_smallest_cell": 5, "work_function_eV": 3.87, "highest_atoms_Å": "Ni -1.27 9.65 -1.27; Ni 0.83 1.39 -1.27; Ni 2.19 7.58 -1.27; Ni 5.64 5.52 -1.28; Ni 9.09 3.45 -1.27; Ni 6.43 2.92 -1.21; Ni 2.98 4.98 -1.21; Ni 9.88 0.86 -1.21; Ni -3.93 9.11 -1.21; Ni -0.48 7.05 -1.21; Al 5.34 1.11 0.00; Al 1.90 3.17 0.00; Al 3.25 9.36 0.00; Al 6.70 7.30 0.00; Al -1.56 5.23 0.00; Al 7.98 1.59 -0.06; Al 4.53 3.67 -0.06; Al 5.88 9.85 -0.06; Al -2.38 7.78 -0.06; Al 1.07 5.72 -0.06; Al 0.63 8.89 -0.01; Al 2.72 0.63 0.00; Al 4.08 6.82 0.00; Al 7.53 4.76 -0.01; Al -0.73 2.70 -0.01"}, "layers": [{"copies": 1, "per_nm²": 0.8, "each_further_copy_eV": {"rev-vdW-DF2": -0.04, "r²SCAN+rVV10": -0.01, "optB88-vdW": -0.17, "RPBE": 0.11, "range": "0.28 eV, of values near zero (0.16 eV without RPBE)", "signs": "differ, but only by RPBE's"}, "in_rev-vdW-DF2": {"copies_by_their_bonds": {"Al to 4 Al": 1}, "bonds_to_the_slab_Å": {"Al–Al": "2.60 to 2.68"}, "mean_bader_charge_e": 0.35, "work_function_eV": 4.08, "largest_move_of_a_slab_atom_Å": 0.24, "the_last_copy's_wavenumbers_cm-1": "47 67 78 173 186 216 612 641 644 1156 1401 1402 2937 3020 3021", "structure_Å": "Al 3.62 2.14 1.89; C 3.66 2.22 3.87"}}, {"copies": 5, "per_nm²": 4.1, "each_further_copy_eV": {"rev-vdW-DF2": -0.02, "r²SCAN+rVV10": 0.01, "optB88-vdW": -0.15, "RPBE": 0.24, "range": "0.39 eV, 371% of their mean size (0.16 eV without RPBE)", "signs": "differ, but only by RPBE's"}, "mean_of_all_copies_eV": {"rev-vdW-DF2": -0.02, "r²SCAN+rVV10": 0.01, "optB88-vdW": -0.16, "RPBE": 0.21}, "in_rev-vdW-DF2": {"copies_by_their_bonds": {"Al to 4 Al": 5}, "bonds_to_the_slab_Å": {"Al–Al": "2.63 to 2.69"}, "to_the_nearest_other_copy_Å": "4.02", "work_function_eV": 4.36, "largest_move_of_a_slab_atom_Å": 0.2, "the_last_copy's_wavenumbers_cm-1": "62 89 107 161 177 210 612 639 642 1155 1398 1399 2936 3015 3026", "structure_Å": "Al 7.08 0.09 1.86; C 7.19 0.20 3.83; Al 3.63 2.15 1.86; C 3.73 2.25 3.83; Al 0.17 4.21 1.86; C 0.29 4.33 3.83; Al -3.28 6.28 1.86; C -3.18 6.38 3.83; Al 4.98 8.34 1.86; C 5.10 8.46 3.83"}}, {"copies": 7, "per_nm²": 5.8, "each_further_copy_eV": {"rev-vdW-DF2": -0.13, "r²SCAN+rVV10": -0.18, "optB88-vdW": -0.21, "RPBE": 0.3, "range": "0.51 eV, 249% of their mean size (0.08 eV without RPBE)", "signs": "differ, but only by RPBE's"}, "mean_of_all_copies_eV": {"rev-vdW-DF2": -0.05, "r²SCAN+rVV10": -0.05, "optB88-vdW": -0.17, "RPBE": 0.24}, "in_rev-vdW-DF2": {"copies_by_their_bonds": {"Al to 4 Al": 7}, "bonds_to_the_slab_Å": {"Al–Al": "2.60 to 2.92"}, "to_the_nearest_other_copy_Å": "2.89 to 3.75", "contacts_of_bonding_length_between_copies": {"Al–Al": 4}, "work_function_eV": 4.41, "largest_move_of_a_slab_atom_Å": 0.33, "the_last_copy's_wavenumbers_cm-1": "105 144 157 175 193 202 586 615 624 1148 1388 1396 2928 3002 3038", "structure_Å": "Al 4.98 8.35 1.87; C 5.20 8.94 3.75; Al 7.09 0.09 1.87; C 7.50 0.56 3.75; Al 0.16 4.18 1.86; C 0.20 4.25 3.84; Al -1.25 9.67 2.05; C -1.27 9.43 4.02; Al 3.59 2.19 1.91; C 3.49 2.45 3.87; Al 8.49 6.26 1.91; C 8.77 6.29 3.87; Al 5.65 5.54 2.05; C 5.46 5.41 4.02"}}, {"copies": 10, "per_nm²": 8.3, "each_further_copy_eV": {"rev-vdW-DF2": 0.16, "r²SCAN+rVV10": 0.13, "optB88-vdW": 0.08, "RPBE": 0.79, "range": "0.71 eV, 245% of their mean size (0.08 eV without RPBE)", "signs": "agree"}, "mean_of_all_copies_eV": {"rev-vdW-DF2": 0.01, "r²SCAN+rVV10": 0.01, "optB88-vdW": -0.1, "RPBE": 0.4}, "in_rev-vdW-DF2": {"copies_by_their_bonds": {"Al to 4 Al": 10}, "bonds_to_the_slab_Å": {"Al–Al": "2.67 to 2.95"}, "to_the_nearest_other_copy_Å": "2.94", "contacts_of_bonding_length_between_copies": {"Al–Al": 10}, "mean_bader_charge_e": -0.11, "work_function_eV": 4.47, "largest_move_of_a_slab_atom_Å": 0.33, "the_last_copy's_wavenumbers_cm-1": "139 163 182 186 212 302 582 609 625 1145 1390 1408 2949 3021 3065", "structure_Å": "Al 5.01 8.38 1.93; C 5.21 8.72 3.87; Al 7.11 0.12 1.93; C 7.32 0.47 3.86; Al 0.20 4.25 1.93; C 0.41 4.59 3.87; Al -1.27 9.64 2.07; C -1.33 9.52 4.05; Al 3.65 2.19 1.93; C 3.86 2.53 3.87; Al -3.26 6.31 1.93; C -3.05 6.66 3.86; Al 5.64 5.51 2.07; C 5.57 5.39 4.05; Al 2.18 7.58 2.07; C 2.12 7.45 4.05; Al 9.09 3.45 2.07; C 9.03 3.33 4.05; Al 0.83 1.39 2.07; C 0.76 1.26 4.05"}}, {"copies": 11, "per_nm²": 9.1, "each_further_copy_eV": {"rev-vdW-DF2": 2.04, "r²SCAN+rVV10": 1.89, "optB88-vdW": 2.09, "RPBE": 2.96, "range": "1.07 eV, 48% of their mean size (0.20 eV without RPBE)", "signs": "agree"}, "mean_of_all_copies_eV": {"rev-vdW-DF2": 0.19, "r²SCAN+rVV10": 0.18, "optB88-vdW": 0.1, "RPBE": 0.64}, "in_rev-vdW-DF2": {"copies_by_their_bonds": {"Al to 4 Al": 11}, "bonds_to_the_slab_Å": {"Al–Al": "2.64 to 3.11"}, "to_the_nearest_other_copy_Å": "2.86 to 2.99", "contacts_of_bonding_length_between_copies": {"Al–Al": 14}, "mean_bader_charge_e": -0.1, "work_function_eV": 4.34, "largest_move_of_a_slab_atom_Å": 0.35, "the_last_copy's_wavenumbers_cm-1": "115 170 199 207 275 355 568 609 644 1144 1407 1418 2961 3040 3097", "structure_Å": "Al 7.12 0.16 1.89; C 7.88 0.34 3.72; Al 2.92 4.90 1.94; C 2.82 4.59 3.92; Al 4.96 8.45 1.94; C 5.16 8.84 3.88; Al 0.00 4.25 1.98; C -0.32 4.41 3.95; Al -1.20 9.53 2.13; C -1.23 9.60 4.14; Al 5.75 5.63 2.06; C 5.81 5.77 4.06; Al -3.20 6.30 1.89; C -2.85 6.86 3.75; Al 3.76 2.08 1.92; C 4.71 2.27 3.66; Al 8.85 3.41 2.12; C 8.43 3.37 4.07; Al 0.88 1.38 2.10; C 0.99 1.19 4.08; Al 2.08 7.67 2.07; C 1.52 7.61 3.99"}}, {"copies": 12, "per_nm²": 9.9, "each_further_copy_eV": {"rev-vdW-DF2": 2.03, "r²SCAN+rVV10": 1.96, "optB88-vdW": 2.06, "RPBE": 3.03, "range": "1.07 eV, 47% of their mean size (0.10 eV without RPBE)", "signs": "agree"}, "mean_of_all_copies_eV": {"rev-vdW-DF2": 0.35, "r²SCAN+rVV10": 0.32, "optB88-vdW": 0.27, "RPBE": 0.84}, "in_rev-vdW-DF2": {"copies_by_their_bonds": {"Al to 4 Al": 10, "Al to 3 Al": 1, "Al to 2 Al": 1}, "bonds_to_the_slab_Å": {"Al–Al": "2.62 to 2.92"}, "to_the_nearest_other_copy_Å": "2.86 to 3.03", "contacts_of_bonding_length_between_copies": {"Al–Al": 17}, "mean_bader_charge_e": -0.09, "work_function_eV": 4.25, "largest_move_of_a_slab_atom_Å": 0.37, "the_last_copy_is_bonded": "Al to 4 Al", "the_last_copy's_wavenumbers_cm-1": "145 178 191 244 288 364 573 591 619 1131 1412 1418 3033 3115 3168", "structure_Å": "Al 4.94 8.52 1.93; C 4.68 9.35 3.71; Al 3.75 2.03 1.91; C 3.93 1.54 3.82; Al 5.72 5.70 2.08; C 5.71 6.11 4.05; Al 2.97 4.84 1.95; C 3.21 4.45 3.90; Al -0.01 4.34 1.92; C 0.06 4.89 3.83; Al 2.10 7.66 2.07; C 2.25 7.59 4.06; Al 9.01 3.12 2.18; C 8.94 2.73 4.13; Al 7.03 0.20 1.88; C 6.86 0.49 3.83; Al 0.83 1.53 2.05; C 0.55 1.80 4.01; Al -0.85 8.28 2.40; C -0.88 8.26 4.41; Al 8.62 6.15 1.96; C 8.63 5.77 3.92; Al -3.90 9.11 1.88; C -3.83 9.11 3.87"}}, {"copies": 13, "per_nm²": 10.8, "each_further_copy_eV": {"rev-vdW-DF2": 1.99, "r²SCAN+rVV10": 1.97, "optB88-vdW": 2.03, "RPBE": 2.93, "range": "0.96 eV, 43% of their mean size (0.06 eV without RPBE)", "signs": "agree"}, "mean_of_all_copies_eV": {"rev-vdW-DF2": 0.47, "r²SCAN+rVV10": 0.45, "optB88-vdW": 0.4, "RPBE": 1.0}, "in_rev-vdW-DF2": {"copies_by_their_bonds": {"Al to 4 Al": 10, "Al to 2 Al": 3}, "bonds_to_the_slab_Å": {"Al–Al": "2.61 to 3.05"}, "to_the_nearest_other_copy_Å": "2.69 to 3.01", "contacts_of_bonding_length_between_copies": {"Al–Al": 22}, "work_function_eV": 4.24, "largest_move_of_a_slab_atom_Å": 0.35, "the_last_copy_is_bonded": "Al to 4 Al", "the_last_copy's_wavenumbers_cm-1": "117 156 203 304 324 377 542 602 633 1145 1432 1436 3030 3106 3119", "structure_Å": "Al 6.37 2.74 1.84; C 6.54 2.06 3.69; Al 2.58 6.26 2.48; C 2.63 5.96 4.46; Al 9.14 3.65 2.01; C 8.94 4.23 3.92; Al 1.98 8.89 2.42; C 1.83 9.26 4.40; Al 9.83 0.84 1.86; C 9.75 1.11 3.83; Al 0.40 4.12 1.93; C 0.33 3.65 3.87; Al -0.34 7.03 1.91; C -0.47 6.81 3.90; Al 1.05 0.55 2.40; C 1.12 0.43 4.40; Al -1.19 9.78 2.01; C -1.31 9.92 3.99; Al -3.34 6.45 1.90; C -3.59 7.39 3.63; Al 3.50 2.24 1.88; C 3.44 2.73 3.79; Al 4.85 8.30 1.98; C 4.99 8.33 3.97; Al 5.54 5.45 2.13; C 5.76 5.21 4.12"}}, {"copies": 14, "per_nm²": 11.6, "each_further_copy_eV": {"rev-vdW-DF2": 3.64, "r²SCAN+rVV10": 3.65, "optB88-vdW": 3.67, "RPBE": 4.44, "range": "0.80 eV, 21% of their mean size (0.03 eV without RPBE)", "signs": "agree"}, "mean_of_all_copies_eV": {"rev-vdW-DF2": 0.7, "r²SCAN+rVV10": 0.68, "optB88-vdW": 0.64, "RPBE": 1.24}, "in_rev-vdW-DF2": {"copies_by_their_bonds": {"Al to 4 Al": 8, "Al to 4 Al and 1 Ni": 2, "Al to 2 Al": 2, "Al to 3 Al": 1, "no bond to the slab": 1}, "bonds_to_the_slab_Å": {"Al–Al": "2.54 to 2.99", "Al–Ni": "2.81 to 2.94"}, "to_the_nearest_other_copy_Å": "2.12 to 2.92", "contacts_of_bonding_length_between_copies": {"Al–Al": 27, "Al–C": 2}, "work_function_eV": 3.98, "largest_move_of_a_slab_atom_Å": 0.53, "the_last_copy_is_bonded": "no bond to the slab", "the_last_copy's_wavenumbers_cm-1": "161 207 230 242 273 292 570 698 717 1202 1411 1421 2931 2996 3036", "structure_Å": "Al -4.06 9.07 1.58; C -4.45 8.83 3.62; Al 3.61 2.16 1.78; C 3.84 0.75 3.16; Al -3.12 6.28 1.85; C -2.51 6.38 3.85; Al 0.92 7.36 2.43; C 0.69 7.22 4.43; Al 1.56 10.21 1.98; C 1.36 10.21 3.97; Al 0.89 1.51 2.13; C 1.30 1.61 4.15; Al 5.76 5.76 2.04; C 6.20 5.80 3.99; Al 6.24 2.84 2.13; C 5.67 2.82 4.07; Al 0.03 4.44 1.92; C -0.10 4.15 3.88; Al 9.90 0.60 1.97; C 10.07 0.54 3.96; Al 3.53 7.96 2.40; C 4.05 7.91 4.35; Al 2.92 5.14 1.81; C 2.98 4.82 3.77; Al 9.00 3.32 2.21; C 8.70 3.22 4.23; Al -2.30 8.44 3.42; C -1.96 8.97 5.34"}}], "denser_layers": "With 15 copies DFT's relaxations left no such layer: a copy broke up (1 start). Beyond 13 in the cell further copies bind over 3.5 eV more weakly than a lone one in rev-vdW-DF2, so those rows are forced packings. A real layer may saturate well before that.", "lower_structures": ["In rev-vdW-DF2, with 14 in the cell, a start in which a copy broke up ended 3.77 eV a cell lower, so that layer is at best metastable."], "whether_the_methods_agree_on_further_copies": {"margin_eV": 0.05, "on_each_member's_sign": {"agree": 5, "disagree": 3}, "on_each_pair's_order": {"agree": 22, "disagree": 3, "too_close_to_tell": 3}}, "run_times": ["a search for a fragment's layers with the learned potential PET-MAD (165 atoms): 5,257 s on 16 vCPUs (AMD EPYC).", "anneals by molecular dynamics, and relaxations with a learned potential, and not DFT, 9 runs (95 to 165 atoms): 102 to 151 s each on one shared H100.", "relaxations with a learned potential, and not DFT, 9 runs (95 to 165 atoms): 1 to 4 s each on one shared H100.", "rev-vdW-DF2 relaxation of a slab in our DFT code, 34 runs (90 to 165 atoms): 31 to 722 s each on 16 vCPUs (AMD EPYC, Intel Xeon).", "rev-vdW-DF2 single point on a slab in our DFT code, with a search for lower electronic states, 10 runs (90 to 160 atoms): 22 to 832 s each on 16 vCPUs (AMD EPYC, Intel Xeon).", "r²SCAN+rVV10 single point on a slab in our DFT code, with a search for lower electronic states, 9 runs (90 to 160 atoms): 135 to 415 s each on 16 vCPUs (AMD EPYC, Intel Xeon).", "optB88-vdW single point on a slab in our DFT code, with a search for lower electronic states, 9 runs (90 to 160 atoms): 45 to 156 s each on 16 vCPUs (AMD EPYC, Intel Xeon).", "RPBE single point on a slab in our DFT code, with a search for lower electronic states, 9 runs (90 to 160 atoms): 61 to 205 s each on 16 vCPUs (AMD EPYC, Intel Xeon).", "rev-vdW-DF2 force constants of an adsorbate by finite differences in our DFT code, 8 runs (95 to 160 atoms): 539 to 2,213 s each on 16 vCPUs (AMD EPYC, Intel Xeon)."]}